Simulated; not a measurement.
{"formula": "TlBiMn2Cl8", "space_group": "P-1", "property": "refractive index and optical absorption", "method": {"name": "r²SCAN+U+rVV10 by independent particles, moved to HSE06's gap, without excitons, local fields, phonons or spin–orbit coupling", "program": "dft", "known_error": "We have no test on magnets, and in our tests on 54 other crystals with direct gaps over 1.2 eV, it missed the refractive index measured below the gap by 3% on average."}, "notes": ["In a magnet one shift for all transitions is crude, and those within an ion's own shell, which colour many such crystals, are missing. If p, d or f levels of Tl and Bi form a band edge, spin–orbit coupling mixes them, which can brighten a weak or forbidden transition, though not one that parity forbids, and can shrink the spread between polarisations.", "Spin–orbit coupling, which is left out, narrows the band gap by an estimated 0.88 eV, and may move the onsets by as much. A solar cell's efficiency could be far from this one.", "The onsets share the error of HSE06's gap. In our tests on 44 magnetic insulators of 3d metals, HSE06 missed the measured gap, mostly an edge of absorption, by 0.7 eV on average, and was usually too wide.", "The remaining notes are on the crystal's structure and ground state.", "In our tests on five chlorides and bromides, the gap in r²SCAN with a U was up to 1.5 eV too narrow.", "With spin–orbit coupling a gap in r²SCAN+U+rVV10 is usually too narrow, so it needn't be nearer the real one than the gap without.", "r²SCAN+U+rVV10 can choose the wrong magnetic order, or give one to a crystal that really has none."], "structure": {"cell": {"a": 6.273, "b": 6.317, "c": 8.729, "alpha": 77.55, "beta": 80.75, "gamma": 82.58}, "sites": [["Tl", "1a", 0, 0, 0], ["Bi", "1b", 0, 0, 0.5], ["Mn", "2i", 0.4745, 0.4556, 0.2202], ["Cl", "2i", 0.1476, 0.688, 0.7425], ["Cl", "2i", 0.2305, 0.7749, 0.2872], ["Cl", "2i", 0.3287, 0.2473, 0.482], ["Cl", "2i", 0.3828, 0.2741, 0.0253]], "relaxed_in": "r²SCAN+U+rVV10 (U = 1.7 eV on Mn)", "starting_structure": "a calculated one from the Alexandria database"}, "values": {"refractive_index_at_long_wavelengths": 1.96, "electronic_permittivity": 3.84, "refractive_index_at_589_nm": 2.02, "refractive_index_at_589_nm_by_polarisation": {"at 31° from a": 2.0, "at 52° from c": 2.03, "at 39° from c": 2.04}, "birefringence_at_long_wavelengths": 0.033, "birefringence_at_589_nm": 0.041, "abbe_number": 20, "onset_of_direct_absorption_at_1_per_μm_eV": 4.06, "onset_above_band_gap_eV": 0.09, "onset_of_direct_absorption_at_10_per_μm_eV": 4.36, "direct_absorption_at_589_nm_per_μm": 0, "efficiency_of_an_ideal_solar_cell_0.5_μm_thick_by_direct_absorption_percent": 0.0}, "ground_state": {"method": "r²SCAN+U+rVV10", "program": "dft", "energy_above_hull_meV_per_atom": 83, "magnetic_order": "antiferromagnetic"}, "notes_on_the_results": {"notes": ["Every transition is moved up by 0.63 eV, which makes the least direct gap 4.04 eV, as in HSE06. The band gap in HSE06 is 3.97 eV, and without phonons nothing is absorbed between the two.", "The transition across r²SCAN+U+rVV10's least direct gap is weak: its Kane energy 2|p|²/m is 0.08 eV, as a mean over polarisations. The first transition at that point whose mean Kane energy is 1 eV or more lies 1.05 eV higher.", "Some polarisation reaches 1 per μm at 4.04 eV, and at 4.25 eV all of them do, a spread of 0.21 eV. The first polarisation lies at 20° from c and the last at 52° from b, 84° apart.", "Up to 11 eV, the mean ε₂, smoothed by 0.1 eV, has a peak of 4.9 at 6.5 eV."]}, "run_times": {"this_property": ["HSE06 single point with band energies (24 atoms, 8 k-points, bands at 7 k-points, spin-polarised): 78 s on 32 vCPUs (Intel Xeon).", "r²SCAN+U+rVV10 single point with independent-particle optics (24 atoms, 72 k-points, 36-point k-mesh for the optics, 252 bands, k·p interpolation between the k-points, spin-polarised): 2.4 min on 16 vCPUs (Intel Xeon).", "r²SCAN+U+rVV10 single point with independent-particle optics (24 atoms, 72 k-points, 1 k-point for the optics, 71 empty bands, spin-polarised): 2.2 min on 16 vCPUs (Intel Xeon).", "Together these used 1.9 vCPU-hours."]}}